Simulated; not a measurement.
{"formula": "TiSn3O8", "space_group": "Immm", "property": "core-level binding energy in X-ray photoemission", "of": {"line": "Ti 2p3/2"}, "method": {"name": "HSE06 without the valence electrons' spin–orbit coupling, with a core electron taken out of one atom in a supercell of 48 atoms, and the valence electrons relaxed (ΔSCF)", "program": "dft", "known_error": "In our tests without moments, this calculation in HSE06 missed 25 measured lines of B to Ti by 0.45 eV on average, mostly on the low side."}, "notes": ["The hole leaves the supercell charged. The DFT code adds 0.54 eV for its periodic images, with the electrons' permittivity of 4.3 to 5.1 that it gives in r²SCAN.", "Counted from the valence band's top, an energy tells as much of that top as of the atom's charge, and a spectrum that is counted from the Fermi level would lie higher.", "The energies are the calculation's own, with no measured line to set their scale. In the supercell, the DFT code's search for a lower state of the electrons was off. Satellites, vibrations and surfaces are left out.", "The remaining notes are on the crystal's structure and ground state.", "The gap in r²SCAN is typically 20 to 30% too narrow, by our tests."], "structure": {"cell": {"a": 6.291, "b": 6.669, "c": 6.681}, "sites": [["Ti", "2a", 0, 0, 0], ["Sn", "2b", 0, 0.5, 0.5], ["Sn", "4f", 0.2492, 0.5, 0], ["O", "4g", 0, 0.2997, 0], ["O", "4h", 0, 0.1964, 0.5], ["O", "8m", 0.2392, 0, 0.1906]], "relaxed_in": "r²SCAN", "starting_structure": "an ordered model of a disordered alloy, made by putting other elements into a structure from the Materials Project or the Crystallography Open Database and relaxing it with the learned potential PET-OMat"}, "values": {"binding_energy_from_the_valence_band_top_eV": 455.98, "counted_from": "the valence band's top"}, "ground_state": {"method": "r²SCAN", "program": "dft", "energy_above_hull_meV_per_atom": 28, "magnetic_order": "none"}, "notes_on_the_results": {"notes": ["The same calculation in plain r²SCAN gives 458.73 eV. Part of that difference is the core's own, and alike in all of the element's crystals."]}, "run_times": {"this_property": ["HSE06 single point (12 atoms, 32 k-points): 11 s on 16 vCPUs (AMD EPYC).", "r²SCAN DFPT permittivity and Born charges with their ground state (12 atoms, 5×5×5 k-mesh, further k-points of its own for the field's response): 16 s on 16 vCPUs (AMD EPYC).", "pydefect, image-charge correction: 2 s on 4 vCPUs (AMD EPYC).", "HSE06 ΔSCF core-level binding energy from a ground state and a spin-polarised core-hole run (48 atoms, 2×2×2 k-mesh): 9.4 min on 16 vCPUs (AMD EPYC).", "r²SCAN single point (12 atoms, 32 k-points): 6 s on 4 vCPUs (AMD EPYC).", "r²SCAN ΔSCF core-level binding energy from a ground state and a spin-polarised core-hole run (48 atoms, 2×2×2 k-mesh): 36 s on 16 vCPUs (AMD EPYC).", "Together these used 2.8 vCPU-hours."]}}